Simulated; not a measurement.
{"formula": "RbKSiSe3", "space_group": "C2/m", "property": "relaxed structure and formation energy", "method": {"name": "r²SCAN+rVV10", "program": "dft"}, "notes": ["A learned potential took the relaxation's first steps, and DFT finished it. No distortion of lower symmetry was looked for, except any that an order of spins or orbitals brings, so the crystal may be unstable against one.", "The hull is built from a list of measured and predicted phases of these elements, in the same method. Most of those were relaxed by a learned potential and then loosely by DFT, which in a few left the potential's cell as it was.", "A label such as Se1 counts that element's sites, in the structure's order.", "The formation energy is relative to bcc Rb, bcc K, diamond Si and trigonal Se.", "Our list of phases has no other structure of this formula, so none was compared.", "The gap in r²SCAN+rVV10 is typically 20 to 30% too narrow, by our tests."], "values": {"formation_energy_eV_per_atom": -1.139, "energy_above_hull_meV_per_atom": 0, "cohesive_energy_eV_per_atom": 3.59, "band_gap_eV": 2.25, "gap_is_direct": false, "least_direct_gap_eV": 2.36, "density_g_per_cm3": 3.44, "volume_Å3_per_atom": 31.31, "magnetic_order": "none", "dimensions_of_bonding": 3, "is_polar": false, "nearest_neighbours_Å": {"Si–Se": 2.21, "K–Se": 3.23, "Rb–Se": 3.43}, "neighbours": {"Rb": "7 Se at 3.43 to 3.83 Å [2 more Se at 4.32 Å]", "K": "7 Se at 3.23 to 3.54 Å", "Si": "4 Se (1 at 2.21, 1 at 2.22 and 2 at 2.35 Å) [SiSe₄ tetrahedron, angles 95 to 117°]", "Se1": "2 Si at 2.35 Å (85° apart), 2 K at 3.54 Å and 2 Rb at 3.83 Å", "Se2": "1 Si at 2.21 Å, 3 K (1 at 3.29 and 2 at 3.51 Å) and 2 Rb at 3.43 and 3.50 Å", "Se3": "1 Si at 2.22 Å, 2 K at 3.23 and 3.25 Å and 3 Rb (1 at 3.44 and 2 at 3.53 Å)"}, "shortest_distances_of_other_pairs_Å": {"Si–Si": 3.17, "K–Si": 3.82}, "lowest_mixture_of_other_formulas": [{"formula": "K2SiSe3", "space_group": "P-1", "share_of_atoms": 0.5, "formation_energy_eV_per_atom": -1.129, "structure_is_by_analogy": true}, {"formula": "Rb2SiSe3", "space_group": "C2/m", "share_of_atoms": 0.5, "formation_energy_eV_per_atom": -1.146, "structure_is_by_analogy": true}], "energy_above_that_mixture_meV_per_atom": -2}, "structure": {"cell": {"a": 13.546, "b": 6.979, "c": 9.805, "beta": 125.83}, "sites": [["Rb", "4i", 0.1954, 0, 0.8186], ["K", "4i", 0.4152, 0, 0.6324], ["Si", "4i", 0.121, 0, 0.1864], ["Se", "4g", 0, 0.2483, 0], ["Se", "4i", 0.1164, 0, 0.4083], ["Se", "4i", 0.303, 0, 0.2348]], "relaxed_in": "r²SCAN+rVV10", "before_relaxation": {"source": "a calculated one from the Open Quantum Materials Database", "space_group": "C2/m", "cell": {"a": 13.943, "b": 7.111, "c": 10.107, "beta": 126.11}, "sites": [["Rb", "4i", 0.1907, 0, 0.8161], ["K", "4i", 0.4111, 0, 0.6218], ["Si", "4i", 0.1194, 0, 0.1819], ["Se", "4g", 0, 0.2465, 0], ["Se", "4i", 0.1166, 0, 0.4012], ["Se", "4i", 0.2983, 0, 0.2288]]}}, "notes_on_the_results": {"notes": ["Through its 4 Se, Si shares an edge with 1 Si. That count leaves out Rb and K.", "The relaxed crystal is itself among the listed phases, one from OQMD.", "No moments survive from a start with parallel spins.", "The band gap is indirect, from Γ to the zone-boundary point k = (1, 0, −0.5). The least direct gap lies at the zone-boundary point k = (1, 0, −0.5). Here k is in the reciprocal axes of the conventional cell."], "on_the_method": {"known_error": "On compounds with a large volume per atom in our tests, it missed measured formation enthalpies by 0.06 eV per atom and volumes by 1.7% on average. Its competing phases and elements may have used any of our builds. Put on one zero, their energies agreed within 0.13 meV per atom in nine of ten, but about one magnetic run in fifty ended in another state."}}, "run_times": {"relaxation_and_ground_state": ["The learned potential PET-MAD, first guess at the structure, which DFT may not use (12 atoms): 10 s on 4 vCPUs (Intel Xeon).", "r²SCAN+rVV10 single point (12 atoms, 30 k-points, spin-polarised): 16 s on 4 vCPUs (AMD EPYC).", "r²SCAN+rVV10 single point (12 atoms, 108 k-points): 10 s on 16 vCPUs (Intel Xeon).", "r²SCAN+rVV10 relaxation (12 atoms, 30 k-points, 6 steps): 22 s on 16 vCPUs (Intel Xeon).", "r²SCAN+rVV10 single point with band energies (12 atoms, 30 k-points, bands at 62 k-points): 14 s on 16 vCPUs (AMD EPYC).", "r²SCAN+rVV10 single point with band energies (12 atoms, 30 k-points, bands at 11 k-points): 11 s on 4 vCPUs (AMD EPYC).", "Together these used 15 vCPU-minutes."]}}